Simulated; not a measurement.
{"formula": "Sc2Te5O13", "space_group": "P-1", "property": "band gap", "method": {"name": "HSE06, without phonons or spin–orbit coupling, but for the values that name the coupling", "program": "dft"}, "notes": ["HSE06's band edges were sought on its k-mesh, at points where the ground state's bands lie at or near their edges, and where its own levels pointed to a narrower gap. So a place that symmetry doesn't fix is usually taken from those bands, and is only rough.", "The change that spin–orbit coupling makes to the gap is from HSE06 made self-consistent with it.", "Coordinates of k are in the reciprocal axes of the conventional cell."], "structure": {"cell": {"a": 6.598, "b": 8.53, "c": 10.372, "alpha": 86.47, "beta": 86.28, "gamma": 74.06}, "sites": [["Sc", "2i", 0.0105, 0.2548, 0.2463], ["Sc", "2i", 0.4478, 0.9563, 0.8093], ["Te", "2i", 0.1433, 0.86, 0.0991], ["Te", "2i", 0.1648, 0.2983, 0.6374], ["Te", "2i", 0.2657, 0.8984, 0.4781], ["Te", "2i", 0.2888, 0.3813, 0.9745], ["Te", "2i", 0.4546, 0.4113, 0.2992], ["O", "2i", 0.0255, 0.8543, 0.5666], ["O", "2i", 0.0471, 0.3285, 0.0509], ["O", "2i", 0.0673, 0.7719, 0.2826], ["O", "2i", 0.0788, 0.5126, 0.6962], ["O", "2i", 0.1422, 0.0022, 0.9112], ["O", "2i", 0.2301, 0.0171, 0.1844], ["O", "2i", 0.3051, 0.731, 0.7784], ["O", "2i", 0.3192, 0.2445, 0.2915], ["O", "2i", 0.3367, 0.0073, 0.6148], ["O", "2i", 0.3543, 0.2178, 0.7704], ["O", "2i", 0.3503, 0.4932, 0.1171], ["O", "2i", 0.4489, 0.6853, 0.5193], ["O", "2i", 0.4794, 0.1763, 0.0153]], "relaxed_in": "r²SCAN+rVV10", "starting_structure": "a calculated one from the Materials Project"}, "values": {"band_gap_eV": 4.09, "gap_type": "indirect", "valence_top_at": "near k = (0.34, −0.09, 0.22)", "conduction_bottom_at": "zone-boundary point k = (0, 0.5, 0.5)", "least_direct_gap_eV": 4.26, "least_direct_gap_at": "near k = (0.23, 0.41, 0.48)", "band_gap_with_spin_orbit_eV": 4.05, "least_direct_gap_with_spin_orbit_eV": 4.23}, "ground_state": {"method": "r²SCAN+rVV10", "program": "dft", "energy_above_hull_meV_per_atom": 0, "band_gap_eV": 3.23, "band_gap_with_spin_orbit_eV": 3.2, "magnetic_order": "none"}, "notes_on_the_results": {"on_the_method": {"known_error": "In our tests on crystals other than halides to which it gave 4 to 6 eV, HSE06 missed 14 measured band gaps by 0.4 eV on average, nearly always too narrow, and 28 edges of absorption by as much, either way."}}, "run_times": {"this_property": ["HSE06 single point with band energies, 2 runs (40 atoms): 5.5 min (8 k-points, bands at 3 k-points) and 12 min (12 k-points, bands at 7 k-points) on 16 vCPUs.", "HSE06+SOC single point with band energies (40 atoms, 8 k-points, bands at 3 k-points): 3.1 h on 8 vCPUs (AMD EPYC).", "Together these used 29 vCPU-hours."]}}